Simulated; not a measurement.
{"formula": "BiSb", "space_group": "Pmma", "property": "orbital make-up of the electronic states", "method": {"name": "r²SCAN+rVV10, with Löwdin's projections of the states", "program": "our DFT code", "known_error": "In our tests on 61 crystals, our DFT code and VASP agreed within 0.05 eV on a centre and 1 point on a share nine times in ten, but another choice of orbitals often changes a share by 10 to 60% of itself, and typically moves a centre by 0.1 eV, or by 0.3 for an early metal's d and 0.7 for a metal's p."}, "notes": ["Our DFT code projects the states on free atoms' orbitals, made orthogonal by Löwdin's method, and our own script averages over energy, so counts and shares are approximate.", "A shell's centre is the mean energy of the middle 80% of its filled states, over all its element's atoms, and its marks are the means around their 10% and 90% points. Its count includes its share of the bonds, so a formally empty shell has one too.", "Energies are from the Fermi level, and states are counted down to −17 eV. A shell may have gaps between its marks, so its centre is a mean and needn't be a level. Weight in a distant band can pull a mark far out, and the centre too.", "Densities of states are of both spins, and are converged to about 5%, except beside narrow peaks and in dips. Those at the Fermi level are averaged over about 0.1 eV, so beside a steep edge they take in its tail.", "The rest of the states lies in shells that aren't named, such as most elements' outer s, or in no orbital, as between the atoms.", "These states are calculated without spin–orbit coupling, which would split Bi 6p and Sb 5p."], "caution": "The crystal's structure or ground state is in some doubt; see the notes after the results.", "values": {"filled_shells": {"Bi 6s": {"electrons_per_atom": 1.9, "centre_eV": -11.05, "lower_mark_eV": -12.9, "upper_mark_eV": -6.2}, "Bi 6p": {"electrons_per_atom": 3.1, "centre_eV": -2.93, "lower_mark_eV": -7.7, "upper_mark_eV": -1.0}, "Sb 5s": {"electrons_per_atom": 1.8, "centre_eV": -9.27, "lower_mark_eV": -11.5, "upper_mark_eV": -4.5}, "Sb 5p": {"electrons_per_atom": 3.2, "centre_eV": -2.98, "lower_mark_eV": -7.4, "upper_mark_eV": -1.0}}, "states_at_the_fermi_level_per_eV_per_atom": 0.09, "mean_states_per_eV_per_atom_in_ranges_from_the_fermi_level": {"−1.5 to 0 eV": 0.43, "−0.3 to 0 eV": 0.12, "0 to 0.3 eV": 0.074, "0 to 1.5 eV": 0.48}, "shares_at_the_fermi_level_percent": {"Bi 6p": 47, "Sb 5p": 36, "Sb 5s": 9, "Bi 6s": 6, "the rest": 3}, "states_at_the_fermi_level_per_eV_per_atom_of_its_element": {"Bi 6s": 0.011, "Bi 6p": 0.084, "Sb 5s": 0.016, "Sb 5p": 0.064}}, "structure": {"cell": {"a": 4.369, "b": 6.327, "c": 4.818}, "sites": [["Bi", "2e", 0.25, 0, 0.2161], ["Sb", "2f", 0.25, 0.5, 0.3025]], "relaxed_in": "r²SCAN+rVV10", "starting_structure": "a calculated one from the Alexandria database"}, "ground_state": {"method": "r²SCAN+rVV10", "program": "our DFT code", "energy_above_hull_meV_per_atom": 27, "magnetic_order": "none"}, "notes_on_the_results": {"notes": ["Within 1.5 eV of the Fermi level the density of states, per eV and atom and averaged over about 0.1 eV, is highest (0.73) at +0.95 eV. Within 1.5 eV of the Fermi level it is lowest (0.046) at +0.05 eV.", "The remaining notes are on the crystal's structure and ground state.", "The crystal lies 27 meV per atom above another structure of this formula, one from the Materials Project in space group R3m."]}, "run_times": {"this_property": ["Our DFT code, r²SCAN+rVV10 single point with density of states (4 atoms, 384 k-points, 2,310-point k-mesh for the density of states): 14 s on 16 vCPUs (Intel Xeon)."]}}